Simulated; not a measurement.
{"formula": "Zr6VBi2", "space_group": "P-62m", "property": "relaxed structure and formation energy", "method": {"name": "r²SCAN", "program": "dft", "known_error": "On magnetic metals in our tests, it missed measured formation enthalpies by 0.08 eV per atom and volumes by 2% on average. Its competing phases and elements may have used any of our builds. Put on one zero, their energies agreed within 0.13 meV per atom in nine of ten, but about one magnetic run in fifty ended in another state."}, "notes": ["A learned potential took the relaxation's first steps, and DFT finished it. No distortion of lower symmetry was looked for, except any that an order of spins or orbitals brings, so the crystal may be unstable against one.", "The values with spin–orbit coupling rest on a further run, with no atom moved and the spins started along c. All the others leave it out. In our tests on four compounds of Pb, formation energies lay 0.12 eV per atom below measured enthalpies on average without the coupling, and 0.03 below with it.", "The hull is built from a list of measured and predicted phases of these elements, in the same method. Most of those were relaxed by a learned potential and then loosely by DFT, which in a few left the potential's cell as it was.", "In our tests the cohesive energies of 22 transition metals missed by 0.4 eV per atom on average, and a compound carries its elements' errors in proportion.", "Without spin–orbit coupling, which lowers free atoms of Tl, Pb, Bi and Po, the cohesive energy is too high.", "The states at the Fermi level are averaged over about 0.1 eV.", "A label such as Zr1 counts that element's sites, in the structure's order.", "The formation energy is relative to ω-Zr (lower in r²SCAN than its usual form), bcc V and rhombohedral Bi.", "Our list of phases has no other structure of this formula, so none was compared.", "r²SCAN can give a metal moments that are too large, or that the real one lacks, and can choose the wrong order."], "caution": "Some of these results are doubtful; see the notes after them.", "structure": {"cell": {"a": 7.901, "c": 3.803}, "sites": [["Zr", "3f", 0.3918, 0, 0], ["Zr", "3g", 0.7601, 0, 0.5], ["V", "1a", 0, 0, 0], ["Bi", "2d", "1/3", "2/3", 0.5]], "relaxed_in": "r²SCAN", "before_relaxation": {"source": "a calculated one from the Open Quantum Materials Database", "space_group": "P-62m", "cell": {"a": 7.928, "c": 3.766}, "sites": [["Zr", "3f", 0.3878, 0, 0], ["Zr", "3g", 0.7607, 0, 0.5], ["V", "1a", 0, 0, 0], ["Bi", "2d", "1/3", "2/3", 0.5]]}}, "values": {"formation_energy_eV_per_atom": -0.295, "energy_above_hull_meV_per_atom": 0, "cohesive_energy_eV_per_atom": 5.11, "band_gap_eV": 0.0, "states_at_fermi_level_per_eV_per_atom": 0.7, "unenhanced_sommerfeld_coefficient_mJ_per_K2_per_mol_of_atoms": 1.66, "density_g_per_cm3": 8.21, "volume_Å3_per_atom": 22.85, "magnetic_order": "antiferromagnetic", "kind_of_order_is_decided_in_this_method": true, "net_moment_μB_per_formula_unit": 0.0, "formation_energy_with_spin_orbit_eV_per_atom": -0.275, "band_gap_with_spin_orbit_eV": 0.0, "states_at_fermi_level_with_spin_orbit_per_eV_per_atom": 0.71, "dimensions_of_bonding": 3, "is_polar": false, "nearest_neighbours_Å": {"Zr–V": 2.69, "Zr–Bi": 3.07}, "neighbours": {"Zr1": "4 Bi at 3.09 Å, 1 V at 3.10 Å and 6 Zr (4 at 3.31 and 2 at 3.48 Å)", "Zr2": "2 V at 2.69 Å (90° apart), 2 Bi at 3.07 Å and 8 Zr (2 at 3.28, 4 at 3.31 and 2 at 3.48 Å)", "V": "9 Zr (6 at 2.69 and 3 at 3.10 Å)", "Bi": "9 Zr (3 at 3.07 and 6 at 3.09 Å)"}, "shortest_distances_of_other_pairs_Å": {"V–V": 3.8, "Bi–Bi": 3.8}, "lowest_mixture_of_other_formulas": [{"formula": "Zr3Bi", "space_group": "I-4", "share_of_atoms": 0.889, "formation_energy_eV_per_atom": -0.324, "structure_is_from": "the Materials Project"}, {"formula": "V", "share_of_atoms": 0.111}], "energy_above_that_mixture_meV_per_atom": -7}, "notes_on_the_results": {"notes": ["The relaxed crystal is itself among the listed phases, one built by analogy with a form of Zr₆MnBi₂.", "In its magnetic order, a distortion strains the crystal by up to 0.8% and shifts atoms by up to 0.08 Å, which is averaged out in the structure that is given."]}, "run_times": {"relaxation_and_ground_state": ["The learned potential PET-OMat, first guess at the structure, which DFT may not use (9 atoms): 12 s on 4 vCPUs (AMD EPYC).", "r²SCAN single point, 4 runs (9 atoms): from 14 s (54 k-points, spin-polarised) to 37 s (360 k-points, spin-polarised, light settings) on 4 vCPUs (AMD EPYC), summing to 90 s.", "r²SCAN single point, 7 runs (spin-polarised): from 17 s (18 atoms, 5×5×5 k-mesh, light settings) to 1.7 min (18 atoms, 512 k-points) on 16 vCPUs (AMD EPYC), summing to 4.7 min.", "r²SCAN relaxation, 2 runs (spin-polarised): 23 s (9 atoms, 250 k-points, 5 steps) and 1.7 min (18 atoms, 5×5×5 k-mesh, 6 steps) on 16 vCPUs (AMD EPYC).", "r²SCAN single point with band energies (18 atoms, 512 k-points, bands at 102 k-points, spin-polarised): 2.9 min on 16 vCPUs (AMD EPYC).", "r²SCAN single point with density of states (18 atoms, 48 k-points, 384-point k-mesh for the density of states, spin-polarised): 46 s on 16 vCPUs (AMD EPYC).", "r²SCAN+SOC single point with density of states (18 atoms, 48 k-points, 384-point k-mesh for the density of states): 97 s on 16 vCPUs (AMD EPYC).", "Together these used 3.3 vCPU-hours."]}}